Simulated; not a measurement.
{"material": "amorphous Si₃₇Ge₂₉Te₃₄", "family": "selector and phase-change alloys", "design": {"base": "Ge", "second": "Te", "second_percent": 34, "third": "Si", "third_percent": 37, "fourth": null, "fourth_percent": 0}, "nominal_atomic_percent": {"Ge": 29.0, "Si": 37.0, "Te": 34.0}, "method": "One cell of this glass, which learned potentials quenched from the melt and DFT then relaxed. One cell's values scatter about the glass's. The melts were cooled under a load, which was chosen to bring six trial glasses near their measured densities. So fast a quench leaves more disorder than a real glass has, and the composition may really crystallise or unmix. VASP then calculated the cells in r²SCAN+rVV10 at one k-point, without spin. A cell counts as relaxed if no force is over 0.15 eV/Å. A learned potential proposes how the ions follow a strain or a field, and directions in which it slides are pinned. That can leave one cell's modulus a fifth too high. The moduli are Voigt's averages, an upper bound. Neighbours are counted within 0.4 Å of the sum of their covalent radii but not across four-membered rings, and their means are over the atoms. The mean bond length averages each kind of bond's median. The formation energy is from the elements' crystals and molecules, whose runs had their own cutoff and k-meshes, with no correction. The electrons' responses are plain r²SCAN's. The spectrum is of independent electrons on a finer mesh, with the empty bands raised by HSE06's shift. Tauc's line is fitted where α is 100,000 to 400,000 per cm. The index is at 1550 nm, from that spectrum alone. The index leaves out the defects' absorption, below the Tauc gap or under 0.25 eV in r²SCAN. A nearly gapless cell's index can be a fifth from the others'.", "check_against_measurements": {"summary": "Against measurements on chalcogenide films and glasses, this method's mean error, and its root-mean-square error in a change, were: density 3% low and 4% (32 cases, and 1 with no value); Young's modulus 14% low and 20% (32 cases); index 7% high and 11% (18 cases); dielectric constant κ 4% high and 24% (8 cases, and 2 with no value); Tauc gap 22% low and 29% (27 cases). Over amorphous materials of all sorts, they were 1% high and 2% for 50 bond lengths, and 1% high and 13% for 53 coordination numbers. Between like materials the Tauc gap did no better than predicting no change. There were too few cases to judge dielectric constant κ. No formation energy or thermal conductivity was compared.", "properties": {"density": {"bar": "met", "least_change_taken_as_resolved": "10%"}, "Young's modulus": {"bar": "missed, with an error in a change of 20%, against a bar of 13% and 44% for predicting no change", "least_change_taken_as_resolved": "22%"}, "refractive index": {"bar": "missed, with an error in a change of 11%, against a bar of 3.5% and 22% for predicting no change", "least_change_taken_as_resolved": "13%"}, "mean bond length": {"bar": "missed, with an error in a change of 2.7% among films, against a bar of 2% and 22% for predicting no change", "least_change_taken_as_resolved": "4%"}, "mean coordination number": {"bar": "missed, with an error in a change of 13% (15% among films), against a bar of 10% and 69% for predicting no change", "least_change_taken_as_resolved": "17%"}}, "failed": {"Tauc gap, between like materials": "an error in a change of 29%, against a bar of 9% and 24% for predicting no change"}}, "atoms_in_the_cell": {"Ge": 29, "Si": 37, "Te": 34}, "density_g_per_cm3": 4.459, "youngs_modulus_gpa": 46.974, "mean_coordination": 3.34, "mean_bond_length_angstrom": 2.501, "formation_energy_ev_per_atom": 0.108, "static_dielectric_constant": 19.049, "refractive_index": 4.256, "tauc_gap_ev": 0.41, "bulk_modulus_gpa": 32.974, "shear_modulus_gpa": 18.603, "electronic_dielectric_constant": 14.924, "hse06_gap_between_levels_at_gamma_ev": 0.815, "failures": [], "structure_from_the_learned_potential": {"cubic_cell_side_angstrom": 14.061, "positions_angstrom": {"Ge": [[12.576, 3.553, 3.325], [4.638, 13.513, 11.402], [4.788, 12.878, 4.655], [1.608, 10.371, 2.795], [10.861, 12.534, 0.531], [13.058, 3.637, 13.289], [11.862, 0.085, 5.77], [5.132, 1.906, 13.869], [11.161, 7.079, 11.203], [9.932, 6.259, 1.24], [7.467, 10.746, 9.132], [1.035, 3.141, 11.755], [0.83, 8.579, 11.979], [7.269, 1.4, 12.538], [4.781, 7.395, 13.429], [5.307, 2.881, 9.452], [9.467, 2.493, 12.982], [4.193, 13.713, 13.828], [2.421, 9.326, 6.807], [0.429, 13.236, 12.773], [2.965, 2.193, 3.79], [12.456, 2.177, 1.172], [13.702, 8.135, 0.023], [12.429, 0.09, 13.724], [13.6, 9.25, 2.219], [11.506, 8.066, 5.35], [3.702, 6.352, 10.005], [3.415, 3.503, 12.902], [11.762, 10.959, 2.173]], "Si": [[13.56, 7.061, 10.59], [3.393, 13.874, 7.886], [1.656, 13.179, 6.485], [3.195, 8.1, 11.626], [4.402, 9.172, 8.156], [5.438, 7.086, 8.501], [13.111, 7.427, 3.697], [4.98, 10.554, 4.002], [1.923, 13.679, 0.582], [4.628, 4.467, 11.089], [6.915, 3.84, 8.003], [6.266, 0.916, 10.371], [0.892, 0.72, 10.924], [7.8, 13.44, 13.847], [2.58, 13.777, 4.383], [0.266, 4.851, 10.141], [12.068, 5.756, 2.388], [7.065, 0.096, 8.244], [7.392, 6.844, 9.832], [10.011, 2.267, 1.232], [1.371, 12.728, 2.689], [0.925, 6.52, 4.798], [5.341, 10.455, 1.643], [13.028, 10.118, 8.084], [13.323, 7.788, 8.335], [2.709, 13.543, 10.066], [1.111, 7.341, 7.005], [1.08, 11.149, 7.696], [5.376, 12.966, 7.038], [0.357, 10.983, 11.561], [6.14, 13.811, 2.956], [3.01, 9.395, 4.478], [9.302, 0.052, 1.481], [5.922, 12.633, 0.945], [3.751, 9.915, 10.265], [5.88, 10.726, 7.368], [1.944, 11.369, 9.892]], "Te": [[5.789, 5.553, 6.516], [10.716, 4.916, 12.839], [5.585, 2.177, 2.476], [6.732, 8.541, 0.807], [13.263, 13.853, 9.179], [0.614, 4.004, 4.878], [11.381, 10.55, 6.218], [5.815, 11.105, 11.291], [9.194, 11.602, 12.827], [9.416, 7.552, 3.857], [8.984, 8.792, 10.017], [3.032, 9.999, 0.618], [7.868, 1.934, 6.68], [10.924, 2.455, 4.993], [11.219, 1.124, 11.65], [8.808, 4.84, 9.278], [1.64, 2.021, 1.407], [12.142, 10.874, 10.38], [0.097, 1.11, 6.859], [3.652, 2.272, 7.48], [11.257, 8.596, 13.45], [12.928, 13.232, 3.257], [9.39, 10.323, 3.22], [6.837, 9.542, 5.368], [11.531, 6.341, 7.26], [9.072, 12.717, 8.705], [3.685, 5.387, 0.642], [3.22, 6.985, 3.816], [12.405, 3.727, 9.201], [6.611, 5.837, 12.113], [8.51, 13.51, 3.793], [8.702, 4.065, 2.366], [2.056, 5.277, 8.235], [0.062, 5.622, 0.814]]}}, "structure_relaxed_by_dft": {"cubic_cell_side_angstrom": 14.072, "positions_angstrom": {"Ge": [[12.659, 3.628, 3.297], [4.696, 13.55, 11.554], [4.942, 12.711, 4.77], [1.658, 10.317, 2.762], [10.983, 12.468, 0.807], [13.203, 3.638, 13.332], [12.026, 0.22, 5.7], [5.209, 2.251, 0.102], [11.094, 6.889, 11.085], [9.85, 6.18, 1.16], [7.44, 10.727, 9.321], [1.037, 3.182, 11.643], [0.735, 8.556, 11.889], [7.246, 1.497, 12.639], [4.552, 7.517, 13.403], [5.335, 2.837, 9.533], [9.566, 2.291, 12.982], [4.343, 13.953, 13.985], [2.409, 9.383, 6.775], [0.48, 13.211, 12.849], [2.918, 1.87, 3.955], [12.572, 2.172, 1.18], [13.633, 8.199, 14.008], [12.487, 0.03, 13.839], [13.534, 9.408, 2.105], [11.343, 8.2, 5.178], [3.6, 6.312, 9.886], [3.331, 3.407, 12.85], [11.658, 11.03, 2.723]], "Si": [[13.475, 7.036, 10.488], [3.419, 13.887, 7.95], [1.685, 13.235, 6.515], [3.054, 8.035, 11.501], [4.394, 9.186, 8.123], [5.376, 7.077, 8.445], [12.992, 7.554, 3.552], [5.198, 10.439, 4.062], [2.06, 13.669, 0.612], [4.488, 4.464, 11.044], [6.904, 3.818, 8.045], [6.349, 0.894, 10.47], [0.908, 0.714, 10.981], [7.854, 13.536, 13.965], [2.752, 13.537, 4.438], [0.156, 4.814, 9.98], [11.992, 5.77, 2.337], [7.086, 0.061, 8.336], [7.291, 6.84, 9.855], [10.112, 2.224, 1.238], [1.499, 12.686, 2.698], [0.742, 6.679, 4.736], [5.531, 10.466, 1.679], [12.988, 10.243, 8.065], [13.218, 7.88, 8.272], [2.778, 13.592, 10.146], [1.004, 7.448, 6.955], [1.081, 11.215, 7.71], [5.396, 12.941, 7.148], [0.347, 10.988, 11.554], [6.255, 13.863, 3.185], [3.12, 9.407, 4.464], [9.397, 0.037, 1.589], [6.003, 12.741, 1.107], [3.71, 9.9, 10.25], [5.94, 10.716, 7.475], [1.957, 11.431, 9.902]], "Te": [[5.717, 5.488, 6.503], [10.807, 4.729, 12.776], [5.488, 2.19, 3.32], [6.83, 8.506, 0.681], [13.352, 13.95, 9.127], [0.86, 4.157, 4.549], [11.528, 10.716, 6.047], [5.733, 11.05, 11.414], [9.215, 11.575, 13.097], [9.17, 7.447, 3.808], [8.934, 8.741, 10.155], [3.186, 10.03, 0.627], [8.003, 1.902, 6.828], [10.993, 2.59, 4.941], [11.204, 0.786, 11.674], [8.788, 4.915, 9.238], [1.732, 1.977, 1.44], [12.149, 11.123, 10.382], [0.248, 1.275, 6.772], [3.704, 2.268, 7.538], [11.208, 8.528, 13.204], [13.155, 13.478, 3.239], [9.084, 9.75, 2.188], [7.168, 9.738, 5.519], [11.443, 6.473, 7.103], [9.071, 12.683, 8.887], [3.486, 5.425, 0.499], [3.118, 6.975, 3.856], [12.269, 3.764, 9.022], [6.429, 5.818, 12.098], [8.632, 13.508, 3.914], [8.509, 3.96, 2.049], [1.952, 5.312, 8.084], [0.001, 5.679, 0.788]]}}, "run_times": ["melt and quench on a learned NEP in LAMMPS, and an anneal on PET-MAD-S 1.6, 6 runs (100 atoms): 1,169 to 1,263 s each on 4 vCPUs (AMD EPYC).", "r²SCAN+rVV10 relaxation in VASP, 6 runs (100 atoms): 442 to 1,996 s each on 16 vCPUs (AMD EPYC, Intel Xeon).", "r²SCAN response to a field in VASP, 4 runs (100 atoms): 1,467 to 3,637 s each on 16 vCPUs (AMD EPYC, Intel Xeon).", "r²SCAN+rVV10 force constants in VASP, 4 runs (100 atoms): 405 to 620 s each on 16 vCPUs (AMD EPYC, Intel Xeon).", "r²SCAN+rVV10 elastic constants in VASP, 6 runs (100 atoms): 855 to 1,160 s each on 16 vCPUs (AMD EPYC, Intel Xeon).", "HSE06 levels in VASP, 4 runs (100 atoms): 125 to 208 s each on 16 vCPUs (AMD EPYC, Intel Xeon).", "r²SCAN optical spectrum in VASP, 4 runs (100 atoms): 468 to 881 s each on 16 vCPUs (AMD EPYC, Intel Xeon)."]}